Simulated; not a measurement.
{"formula": "GeSi", "crystal": "ordered SiGe", "space_group": "F-43m", "property": "how much a point defect lowers the lattice thermal conductivity", "of": {"defect": "Mn on Si's site", "site": "4c (0.25, 0.25, 0.25)", "charge": 0, "unpaired_electrons": 3, "guest's_distance_from_that_site_in_r²SCAN_Å": 0.02, "masses_amu": {"Mn": 54.9, "Si": 28.1}, "1e20_per_cm3_as_percent_of_the_atoms": 0.21}, "series": ["Defects on Si's site in ordered SiGe, at a charge of 0, as scatterers of heat", "Mn on Si's site in ordered SiGe, at each charge, as a scatterer of heat", "Mn on Si's site in different crystals, at a charge of 0, as a scatterer of heat"], "method": {"programs": "VASP 6.6.1 for the forces, phono3py 4.13 for three-phonon scattering and the Boltzmann equation, FourPhonon 1.3 for four-phonon scattering, and our own scripts for the sum over the three lowest branches, isotope scattering (by Tamura's formula), relaxations, force constants and T-matrix", "steps": ["The defect's spin and starting structure were taken from a separate search of ours in VASP, among several structures. By that search's energies in r²SCAN, set against HSE06's band edges, this is its stable charge for Fermi levels from 0 to 0.57 eV above the valence-band top, in a gap of 1.09 eV.", "It was relaxed in r²SCAN in supercells of 64 and 216 sites, and from r²SCAN's structure in HSE06 and in PBEsol in 64, each at that method's own lattice constants, with its spin held. Since one k-point can distort a defect in the small supercell, r²SCAN relaxed it there with 4 symmetric ones, and the force that one alone then leaves was taken out of the other two methods' relaxations. Its distances and stretching constants are given for the large supercell in r²SCAN, and for the small one in the other two. ", "In each of those, force constants were calculated for the guest and its first neighbours, and for any far-moved or spin-bearing atoms and their neighbours, by moves of ±0.02 Å, with symmetry used for equivalent atoms. In r²SCAN's small supercell that was done for the nearest 17 atoms, out to about the second neighbours, and every method takes the outer ones' part from there. HSE06 and PBEsol take the change from the small supercell to the large one from r²SCAN. Further out, to about 11 Å, the change in the force constants comes from the defect's strain and the pure crystal's third-order constants.", "Each phonon's rate of scattering is the T-matrix's, which holds to all orders for one defect in an endless crystal (after Mingo and others, 2010). It's averaged over the defect's orientations, multiplied by the concentration, and added to the phonon's other rates. A rate that is given for a frequency is a weighted mean over the phonons within about 12% of it, each scaled to it as the fourth power (or within about 20% and as the square, for the pure crystal's). So near a sharp resonance it can be far from the rate at that very frequency. Mass and bonds interfere, so their separate parts don't add up to the whole. A resonance here is a frequency at which one scattering channel's phase shift rises through an odd multiple of π/2, where that channel scatters as strongly as it can. It may be sharp or very broad, and is counted only if the shift goes on by at least 0.1π before it falls back. The shifts are found with the crystal's spectrum smoothed over about 0.2% of its highest frequency, so a resonance that needs a sharper feature of that spectrum, such as a flat band's edge, isn't counted. In 200 tests on coarser grids of frequencies and wavevectors, 96% gave the same result within 3%. In the others the lowest resonance moved by up to 60%, or was found on only one grid.", "The pure crystal was relaxed in each method, at 0 K and with no thermal expansion. HSE06's was relaxed in r²SCAN with the hybrid's change in the forces and stress added, as found in a supercell of 64 atoms.", "Its harmonic force constants come from moving each atom by ±0.02 Å, in r²SCAN in a supercell of 216 atoms. HSE06's and PBEsol's are those, plus the method's own difference from r²SCAN in 64 atoms. Each supercell has one k-point, away from Γ, and a cutoff of 420 eV. The host's Ge has its d shell in the PAW core. The dipoles' long-range part has VASP's Born charges in PBEsol, and the electronic permittivity in r²SCAN from our DFT code.", "Its third- and fourth-order constants were fitted to the forces in small, randomly shaken supercells, in r²SCAN and in PBEsol. HSE06 has no fit of its own. It takes r²SCAN's, with the third order multiplied by 1.01, the ratio of the two methods' cubic forces in one shaken supercell.", "The conductivity is the lattice's alone, with three-phonon, four-phonon and natural isotope scattering, and is a mean over directions unless one is named. Relaxation times were summed over a mesh of 29,791 wavevectors, except in the three lowest branches, which our own script summed over 6,000 distinct ones that crowd towards Γ. There the three- and four-phonon rates are interpolated, with the three-phonon ones near Γ calculated on meshes two and four times as fine. For longer waves than were calculated, both are taken to fall as the square of the frequency. What the full solution of the Boltzmann equation adds to the relaxation times' result was taken from a mesh of 9,261 wavevectors, and the tunnelling between branches was added."], "known_error": "This method missed our pass mark against measurements at 300 K. For 11 impurities that give few free carriers, r²SCAN's added thermal resistivity is typically off by a factor of 1.6, either way, where the mark was 1.5. The worst three are off by 2.5 to 3, and the conductivity itself typically by 22%. Of 21 pairs of their samples that differ clearly, 15 are in the right order. A twelfth impurity gave no result. The change in the force constants is cut off beyond the nearest atoms, in every method alike. Against r²SCAN's own forces for a frozen sound wave, on ten dopants, that put the bonds' part of the scattering off by about 10% in the middle of the acoustic band, and by a typical factor of 1.5 (2.7 at worst) at the lowest frequencies tested, either way. Against published calculations of 12 defects, r²SCAN's added resistivity is within 40% for nine. For three shallow dopants it's about two to four times smaller than theirs, which we haven't explained."}, "results": {"r²SCAN": {"mean_conductivity_at_300_K_W_per_m_K": {"pure": 128, "1e17 per cm³": 125, "1e18 per cm³": 110, "1e19 per cm³": 72.3, "1e20 per cm³": 31.4, "1e21 per cm³": 10.7}, "defects_per_cm3_that_lower_it_by": {"a tenth": 6.2e+17, "half": 1.5e+19}, "with_1e20_defects_per_cm3": {"fall_at_300_K_percent": 75, "added_thermal_resistivity_at_300_K_m_K_per_kW": 24, "conductivity_at_300_K_with_part_of_the_scattering_W_per_m_K": {"the change of mass alone": 109, "the change of the bonds alone": 32.0}, "other_conductivities_W_per_m_K": {"at 200 K": {"pure": 194, "with_defects": 42.4}, "at 400 K": {"pure": 95.0, "with_defects": 26.2}, "at 600 K": {"pure": 61.1, "with_defects": 20.3}, "with boundaries that limit free paths to 20 nm, at 300 K": {"pure": 10.5, "with_defects": 6.83}, "with boundaries that limit free paths to 100 nm, at 300 K": {"pure": 29.5, "with_defects": 12.2}, "with boundaries that limit free paths to 1000 nm, at 300 K": {"pure": 73.1, "with_defects": 17.9}}, "below_which_half_of_the_heat_is_carried_by_relaxation_times_at_300_K": {"frequency_THz": {"pure": 2.1}, "free_path_nm": {"pure": 780}}, "mean_scattering_rates_of_phonons_at_300_K_per_ns": {"0.5 THz": {"by_the_defects": 0.19, "by_their_mass_alone": 0.0013, "by_their_bonds_alone": 0.19, "in_the_pure_crystal": 0.74}, "1 THz": {"by_the_defects": 4.7, "by_their_mass_alone": 0.023, "by_their_bonds_alone": 4.6, "in_the_pure_crystal": 1.9}, "1.5 THz": {"by_the_defects": 74, "by_their_mass_alone": 0.14, "by_their_bonds_alone": 71, "in_the_pure_crystal": 2.6}, "2 THz": {"by_the_defects": 250, "by_their_mass_alone": 0.69, "by_their_bonds_alone": 240, "in_the_pure_crystal": 4.0}, "3 THz": {"by_the_defects": 110, "by_their_mass_alone": 8.2, "by_their_bonds_alone": 110, "in_the_pure_crystal": 22}, "4 THz": {"by_the_defects": 90, "by_their_mass_alone": 5.1, "by_their_bonds_alone": 87, "in_the_pure_crystal": 33}}}, "lowest_resonance": {"frequency_THz": 1.9}, "the_guest's_neighbours": [{"to": "1 Ge", "distance_Å": 2.43, "stretching_constant_eV_per_Å2": 7.4}, {"to": "3 Ge", "distance_Å": 2.46, "stretching_constant_eV_per_Å2": 5.6}], "Si's_neighbours_in_the_pure_crystal": [{"to": "4 Ge", "distance_Å": 2.4, "stretching_constant_eV_per_Å2": 7.3}], "principal_stiffnesses_against_moving_that_atom_alone_eV_per_Å2": {"Mn": [8.1, 8.1, 10.7], "Si in the pure crystal": [13.1, 13.1, 13.1]}}, "HSE06": {"mean_conductivity_at_300_K_W_per_m_K": {"pure": 133, "1e17 per cm³": 130, "1e18 per cm³": 115, "1e19 per cm³": 77.1, "1e20 per cm³": 33.8, "1e21 per cm³": 11.6}, "defects_per_cm3_that_lower_it_by": {"a tenth": 6.1e+17, "half": 1.7e+19}, "with_1e20_defects_per_cm3": {"fall_at_300_K_percent": 75, "added_thermal_resistivity_at_300_K_m_K_per_kW": 22, "conductivity_at_300_K_with_part_of_the_scattering_W_per_m_K": {"the change of mass alone": 114, "the change of the bonds alone": 34.3}, "other_conductivities_W_per_m_K": {"at 200 K": {"pure": 203, "with_defects": 46.0}, "at 400 K": {"pure": 99.5, "with_defects": 28.1}, "at 600 K": {"pure": 64.4, "with_defects": 21.9}, "with boundaries that limit free paths to 20 nm, at 300 K": {"pure": 10.7, "with_defects": 7.01}, "with boundaries that limit free paths to 100 nm, at 300 K": {"pure": 30.5, "with_defects": 12.6}, "with boundaries that limit free paths to 1000 nm, at 300 K": {"pure": 75.5, "with_defects": 18.6}}, "below_which_half_of_the_heat_is_carried_by_relaxation_times_at_300_K": {"frequency_THz": {"pure": 2.2}, "free_path_nm": {"pure": 810}}, "mean_scattering_rates_of_phonons_at_300_K_per_ns": {"0.5 THz": {"by_the_defects": 0.17, "by_their_mass_alone": 0.0013, "by_their_bonds_alone": 0.17, "in_the_pure_crystal": 0.68}, "1 THz": {"by_the_defects": 4.1, "by_their_mass_alone": 0.023, "by_their_bonds_alone": 4.0, "in_the_pure_crystal": 1.9}, "1.5 THz": {"by_the_defects": 58, "by_their_mass_alone": 0.14, "by_their_bonds_alone": 55, "in_the_pure_crystal": 2.6}, "2 THz": {"by_the_defects": 360, "by_their_mass_alone": 0.67, "by_their_bonds_alone": 270, "in_the_pure_crystal": 3.8}, "3 THz": {"by_the_defects": 110, "by_their_mass_alone": 8.2, "by_their_bonds_alone": 110, "in_the_pure_crystal": 22}, "4 THz": {"by_the_defects": 93, "by_their_mass_alone": 5.2, "by_their_bonds_alone": 89, "in_the_pure_crystal": 30}}}, "lowest_resonance": {"frequency_THz": 1.9}, "the_guest's_neighbours": [{"to": "1 Ge", "distance_Å": 2.48, "stretching_constant_eV_per_Å2": 6.9}, {"to": "3 Ge", "distance_Å": 2.5, "stretching_constant_eV_per_Å2": 5.2}], "Si's_neighbours_in_the_pure_crystal": [{"to": "4 Ge", "distance_Å": 2.4, "stretching_constant_eV_per_Å2": 7.7}], "principal_stiffnesses_against_moving_that_atom_alone_eV_per_Å2": {"Mn": [7.0, 7.0, 10.2], "Si in the pure crystal": [13.5, 13.5, 13.5]}}, "PBEsol": {"mean_conductivity_at_300_K_W_per_m_K": {"pure": 107, "1e17 per cm³": 105, "1e18 per cm³": 91.7, "1e19 per cm³": 60.7, "1e20 per cm³": 27.4, "1e21 per cm³": 9.02}, "defects_per_cm3_that_lower_it_by": {"a tenth": 5.8e+17, "half": 1.6e+19}, "with_1e20_defects_per_cm3": {"fall_at_300_K_percent": 75, "added_thermal_resistivity_at_300_K_m_K_per_kW": 27, "conductivity_at_300_K_with_part_of_the_scattering_W_per_m_K": {"the change of mass alone": 93.4, "the change of the bonds alone": 27.8}, "other_conductivities_W_per_m_K": {"at 200 K": {"pure": 168, "with_defects": 36.5}, "at 400 K": {"pure": 77.5, "with_defects": 22.7}, "at 600 K": {"pure": 48.1, "with_defects": 17.3}, "with boundaries that limit free paths to 20 nm, at 300 K": {"pure": 9.7, "with_defects": 6.38}, "with boundaries that limit free paths to 100 nm, at 300 K": {"pure": 26.1, "with_defects": 11.3}, "with boundaries that limit free paths to 1000 nm, at 300 K": {"pure": 61.0, "with_defects": 16.1}}, "below_which_half_of_the_heat_is_carried_by_relaxation_times_at_300_K": {"frequency_THz": {"pure": 1.9}, "free_path_nm": {"pure": 840}}, "mean_scattering_rates_of_phonons_at_300_K_per_ns": {"0.5 THz": {"by_the_defects": 0.44, "by_their_mass_alone": 0.0017, "by_their_bonds_alone": 0.43, "in_the_pure_crystal": 0.9}, "1 THz": {"by_the_defects": 16, "by_their_mass_alone": 0.03, "by_their_bonds_alone": 16, "in_the_pure_crystal": 2.1}, "1.5 THz": {"by_the_defects": 380, "by_their_mass_alone": 0.2, "by_their_bonds_alone": 370, "in_the_pure_crystal": 2.7}, "2 THz": {"by_the_defects": 180, "by_their_mass_alone": 1.4, "by_their_bonds_alone": 120, "in_the_pure_crystal": 7.5}, "3 THz": {"by_the_defects": 89, "by_their_mass_alone": 8.2, "by_their_bonds_alone": 88, "in_the_pure_crystal": 34}, "4 THz": {"by_the_defects": 90, "by_their_mass_alone": 4.9, "by_their_bonds_alone": 88, "in_the_pure_crystal": 35}}}, "lowest_resonance": {"frequency_THz": 1.5}, "the_guest's_neighbours": [{"to": "3 Ge", "distance_Å": 2.4, "stretching_constant_eV_per_Å2": 6.5}, {"to": "1 Ge", "distance_Å": 2.42, "stretching_constant_eV_per_Å2": 6.9}], "Si's_neighbours_in_the_pure_crystal": [{"to": "4 Ge", "distance_Å": 2.41, "stretching_constant_eV_per_Å2": 7.2}], "principal_stiffnesses_against_moving_that_atom_alone_eV_per_Å2": {"Mn": [9.1, 9.1, 10.6], "Si in the pure crystal": [12.3, 12.3, 12.3]}}}, "agreement": "At 300 K, 1e20 of these defects per cm³ lower the mean conductivity by 75% in r²SCAN, 75% in HSE06 and 75% in PBEsol. So the methods roughly agree on the added resistivity, whose largest value is 1.23 times the smallest. Beside that of the Si that it replaces, the guest's mean stiffness is 31% lower in r²SCAN, 40% lower in HSE06 and 22% lower in PBEsol. In every method the change of the bonds alone scatters more than that of mass. The lowest resonance is at 1.9 THz in r²SCAN, 1.9 THz in HSE06 and 1.5 THz in PBEsol.", "structure": {"host": {"cell_in_Å": {"r²SCAN": {"a": 5.553}, "HSE06": {"a": 5.546}, "PBEsol": {"a": 5.56}}, "sites_in_r²SCAN": [["Ge", "4a", 0.0, 0.0, 0.0], ["Si", "4c", 0.25, 0.25, 0.25]], "starting_structure": "a calculated one from the Materials Project"}, "the_guest's_place_in_r²SCAN_as_fractions_of_the_cell": [0.252, 0.253, 0.248], "nearby_atoms_in_r²SCAN_in_Å_from_the_guest_with_x_along_a_and_y_in_the_plane_of_a_and_b": [["Mn", 0.0, 0.0, 0.0], ["Ge", 1.4, 1.4, -1.4], ["Ge", -1.45, -1.45, -1.36], ["Ge", 1.36, -1.45, 1.45], ["Ge", -1.45, 1.36, 1.45], ["Si", -2.78, -0.01, -2.76], ["Si", 2.76, -0.01, 2.78], ["Si", -2.78, 2.75, 0.01], ["Si", -0.01, 2.75, 2.78], ["Si", 2.76, -2.78, 0.01], ["Si", -0.01, -2.78, -2.76], ["Si", 2.78, 2.78, -0.03], ["Si", 0.03, 2.78, -2.78], ["Si", 2.78, 0.02, -2.78], ["Si", -0.02, -2.82, 2.82], ["Si", -2.82, -0.02, 2.82], ["Si", -2.82, -2.82, 0.02]]}, "notes": {"on all the methods": ["These values are for this defect alone, spread at random, with no clusters or precipitates. The higher concentrations may be far more than the crystal can dissolve.", "Scattering by the defect's spin, or by its hopping between equivalent distortions, is left out.", "Spin–orbit coupling is left out.", "In r²SCAN, the added resistivity at 1e20 per cm³ changes by 1.7% without the finest mesh of wavevectors, by relaxation times, and by 9.9% if the second neighbours' own force constants come from the strain alone.", "The real material's atoms are disordered, which scatters phonons strongly. This ordered model conducts much better, so a defect lowers its conductivity by a larger share.", "The pure crystal's own force constants and scattering rates were calculated once beforehand, in 105 core-hours, which the runs below leave out."], "on r²SCAN": ["Its highest filled level lies only 0.38 eV below the lowest empty one of that spin. The force constants are sensitive to that gap, and phonons may also scatter by exciting the electrons, which is left out."]}, "run_times": ["r²SCAN relaxation in VASP, 3 runs (64 to 216 atoms): 946 to 4,645 s each on 32 vCPUs (AMD EPYC, Intel Xeon).", "r²SCAN relaxation in VASP (64 atoms): 365 s on 16 vCPUs (AMD EPYC).", "r²SCAN force constants in VASP, 2 runs (64 atoms): 411 to 1,540 s each on 16 vCPUs (AMD EPYC, Intel Xeon).", "the change in the force constants, and the supercell's stability, 4 runs: 1 to 2 s each on 4 vCPUs (AMD EPYC).", "r²SCAN force constants in VASP, 3 runs (216 atoms): 2,098 to 2,828 s each on 32 vCPUs (AMD EPYC, Intel Xeon).", "the T-matrix, and the Boltzmann equation in phono3py, 3 runs: 332 to 394 s each on 16 vCPUs (AMD EPYC).", "the scattering's phase shifts, for any resonances, 3 runs: 86 to 106 s each on 16 vCPUs (AMD EPYC, Intel Xeon).", "HSE06 relaxation in VASP (64 atoms): 1,223 s on 16 vCPUs (Intel Xeon).", "HSE06 single point, with the orbitals' phases, in VASP (64 atoms): 409 s on 16 vCPUs (AMD EPYC).", "HSE06 force constants in VASP, 3 runs (64 atoms): 1,137 to 1,369 s each on 16 vCPUs (AMD EPYC).", "PBEsol relaxation in VASP (64 atoms): 195 s on 16 vCPUs (AMD EPYC).", "PBEsol force constants in VASP (64 atoms): 681 s on 16 vCPUs (AMD EPYC)."]}